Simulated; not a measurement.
{"formula": "K2GaTiCl6", "space_group": "P-1", "property": "band gap", "method": {"name": "HSE06, without phonons or spin–orbit coupling", "program": "dft", "known_error": "In our tests on 44 magnetic insulators of 3d metals, HSE06 missed the measured gap, mostly an edge of absorption, by 0.7 eV on average, and was usually too wide."}, "notes": ["Whether the gap is direct is judged in the zone of the magnetic cell, which is twice as large as the crystal's primitive cell and folds its bands.", "Excitations within a partly filled d shell can absorb light far below this gap.", "The remaining notes are on the crystal's structure and ground state.", "r²SCAN+U+rVV10 can choose the wrong magnetic order, or give one to a crystal that really has none.", "A U can give moments to a compound with one d electron that really has none, as it does the metal SrVO₃, and VO₂, whose ions really pair.", "With a U, an order of the d orbitals can distort a crystal far more than it really does."], "caution": "The crystal's structure or ground state is in some doubt; see the notes after the results.", "structure": {"cell": {"a": 6.867, "b": 7.079, "c": 7.376, "alpha": 62.87, "beta": 62.95, "gamma": 63.49}, "sites": [["K", "2i", 0.2594, 0.2284, 0.2679], ["Ga", "1a", 0, 0, 0], ["Ti", "1h", 0.5, 0.5, 0.5], ["Cl", "2i", 0.1774, 0.3585, 0.6722], ["Cl", "2i", 0.2721, 0.7951, 0.6697], ["Cl", "2i", 0.3685, 0.7489, 0.1868]], "relaxed_in": "r²SCAN+U+rVV10 (U = 1.4 eV on Ti)", "starting_structure": "a calculated one from the Alexandria database"}, "values": {"band_gap_eV": 2.74, "gap_type": "indirect", "least_direct_gap_eV": 2.81, "sizes_of_the_largest_moments_within_atomic_spheres_μB": {"Ti": 0.83}}, "ground_state": {"method": "r²SCAN+U+rVV10", "program": "dft", "energy_above_hull_meV_per_atom": 70, "band_gap_eV": 1.8, "magnetic_order": "antiferromagnetic", "kind_of_order_is_decided_in_this_method": false}, "notes_on_the_results": {"notes": ["The remaining notes are on the crystal's structure and ground state.", "The crystal's relaxation began in space group R-3 with 10 atoms in the primitive cell, and didn't keep that symmetry.", "The magnetic order is undecided, since the lowest states are too close to rank with confidence.", "The gap depends on the order: in r²SCAN+U+rVV10 and on the same k-points, another state, with a net moment of 1.0 μB per formula unit, has a gap that is 0.13 eV narrower."]}, "run_times": {"this_property": ["HSE06 single point with band energies (20 atoms, 18 k-points, bands at 7 k-points, spin-polarised): 2.0 min on 32 vCPUs (Intel Xeon)."]}}